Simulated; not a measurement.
{"formula": "K2Co(HPO3)2·2H2O", "space_group": "C2/m", "property": "electronic permittivity and Born charges", "method": {"name": "HSE06 perturbation theory, with the ions held, on the structure from r²SCAN+U (U = 2.3 eV on Co), in its magnetic order and averaged over that order's domains", "program": "dft", "known_error": "In our tests of HSE06 on 15 magnetic insulators, beside four in which it gave no value or didn't finish, the electronic permittivity was typically 6% from the measured one, and no crystal's mean error was much over 10%, except in two compounds of Eu, whose values were 20 and 51% too high, but no tested crystal was molecular or hydrogen-bonded."}, "notes": ["The indices and the reflectance, at normal incidence, hold well below the gap and above the vibrations, and the polarisability is by Clausius and Mossotti's relation. A single permittivity is a mean over directions, and the single index and the reflectance follow from the mean electronic permittivity. The principal indices are listed lowest first, and the birefringence is their spread.", "Tensors have x along a and y in the plane of a and b, and a Born tensor is that of the atom at its site's listed position, with a row for each direction of the field. An element's sites are numbered in the structure's order.", "The structure's stability wasn't tested in HSE06.", "The remaining notes are on the crystal's structure and ground state.", "In our tests on oxides, the gap in r²SCAN with a U missed measured ones by 0.5 eV on average, and was about as often too wide as too narrow.", "r²SCAN+U can choose the wrong magnetic order, or give one to a crystal that really has none."], "caution": "The crystal's structure or ground state is in some doubt; see the notes after the results.", "values": {"electronic_permittivity": 2.39, "refractive_index": 1.55, "principal_refractive_indices": [1.517, 1.537, 1.586], "birefringence": 0.069, "reflectance_below_the_gap": 0.046, "electronic_polarisability_Å3_per_formula_unit": 16.7, "electronic_permittivity_tensor": [[2.32, 0, 0.03], [0, 2.51, 0], [0.03, 0, 2.34]], "born_charges_e": [{"site": "K", "mean": 1.2, "tensor": [[1.4, 0, -0.06], [0, 1.07, 0], [-0.08, 0, 1.14]]}, {"site": "Co", "mean": 2.2, "tensor": [[1.79, 0, 0.25], [0, 2.67, 0], [0.44, 0, 2.15]]}, {"site": "H1", "mean": -0.33, "tensor": [[-0.38, 0, -0.17], [0, -0.26, 0], [-0.16, 0, -0.36]]}, {"site": "H2", "mean": 0.56, "tensor": [[0.42, 0.2, -0.03], [0.19, 0.89, 0.08], [-0.05, 0, 0.37]]}, {"site": "P", "mean": 2.73, "tensor": [[2.29, 0, -0.25], [0, 3.23, 0], [-0.45, 0, 2.66]]}, {"site": "O1", "mean": -1.06, "tensor": [[-0.89, 0, 0.18], [0, -1.3, 0], [0.25, 0, -1.0]]}, {"site": "O2", "mean": -1.57, "tensor": [[-1.78, 0, 0.37], [0, -1.54, 0], [0.44, 0, -1.4]]}, {"site": "O3", "mean": -1.59, "tensor": [[-1.19, -0.08, -0.07], [-0.09, -2.16, -0.65], [-0.06, -0.56, -1.44]]}]}, "structure": {"cell": {"a": 12.585, "b": 5.318, "c": 7.32, "beta": 115.88}, "sites": [["K", "4i", 0.3373, 0, 0.2134], ["Co", "2a", 0, 0, 0], ["H", "4i", 0.2301, 0, 0.6134], ["H", "8j", 0.0316, 0.1485, 0.3513], ["P", "4i", 0.3505, 0, 0.757], ["O", "4i", 0.0151, 0, 0.7157], ["O", "4i", 0.4223, 0, 0.6343], ["O", "8j", 0.1349, 0.2636, 0.1159]], "relaxed_in": "r²SCAN+U (U = 2.3 eV on Co)", "starting_structure": "a measured one from the Crystallography Open Database"}, "ground_state": {"method": "r²SCAN+U", "program": "dft", "energy_above_hull_meV_per_atom": 45, "magnetic_order": "antiferromagnetic"}, "notes_on_the_results": {"notes": ["The remaining notes are on the crystal's structure and ground state.", "The lowest calculated mixture of competing phases rests on the fitted energy of Co, with which that metal's compounds are usually off by 0.1 eV for each of its atoms, and seldom by over 0.3. Alloys and other metal-rich compounds of Co are left out in r²SCAN+U, and one of them might lower the mixture."]}, "run_times": {"this_property": ["HSE06 single point (38 atoms, 8 k-points, spin-polarised): 46 s on 16 vCPUs (Intel Xeon).", "HSE06 DFPT permittivity and Born charges with their ground state (38 atoms, 8 k-points, further k-points of its own for the field's response, spin-polarised): 3.6 min on 32 vCPUs (Intel Xeon).", "Together these used 2.1 vCPU-hours."]}}